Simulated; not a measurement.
{"formula": "Nb7As4", "space_group": "C2/m", "property": "relaxed structure and formation energy", "method": {"name": "r²SCAN", "program": "dft", "known_error": "On compounds other than oxides and halides in our tests, it missed measured formation enthalpies by 0.06 eV per atom and volumes by 1.6% on average. Its competing phases and elements may have used any of our builds. Put on one zero, their energies agreed within 0.13 meV per atom in nine of ten, but about one magnetic run in fifty ended in another state."}, "notes": ["A learned potential took the relaxation's first steps, and DFT finished it. No distortion of lower symmetry was looked for, except any that an order of spins or orbitals brings, so the crystal may be unstable against one.", "The hull is built from a list of measured and predicted phases of these elements, in the same method. Most of those were relaxed by a learned potential and then loosely by DFT, which in a few left the potential's cell as it was.", "In our tests the cohesive energies of 22 transition metals missed by 0.4 eV per atom on average, and a compound carries its elements' errors in proportion.", "The states at the Fermi level are averaged over about 0.1 eV.", "A label such as Nb1 counts that element's sites, in the structure's order.", "The formation energy is relative to bcc Nb and black As (not its usual form).", "Our list of phases has no other structure of this formula, so none was compared."], "values": {"formation_energy_eV_per_atom": -0.66, "energy_above_hull_meV_per_atom": 8, "cohesive_energy_eV_per_atom": 5.8, "band_gap_eV": 0.0, "states_at_fermi_level_per_eV_per_atom": 0.54, "unenhanced_sommerfeld_coefficient_mJ_per_K2_per_mol_of_atoms": 1.27, "density_g_per_cm3": 8.41, "volume_Å3_per_atom": 17.05, "magnetic_order": "none", "dimensions_of_bonding": 3, "is_polar": false, "nearest_neighbours_Å": {"Nb–As": 2.54}, "neighbours": {"Nb1": "4 As (2 at 2.59 and 2 at 2.73 Å) and 10 Nb (4 at 3.00, 4 at 3.23 and 2 at 3.53 Å)", "Nb2": "4 As (2 at 2.67 and 2 at 2.71 Å) and 10 Nb (4 at 2.90, 4 at 3.20 and 2 at 3.53 Å)", "Nb3 and Nb6": "5 As at 2.54 to 2.66 Å and 10 Nb at 2.90 to 3.56 Å", "Nb4": "5 As (2 at 2.66, 2 at 2.71 and 1 at 2.86 Å) and 12 Nb at 3.02 to 3.56 Å", "Nb5": "4 As (2 at 2.57, 1 at 2.65 and 1 at 2.77 Å) and 10 Nb at 2.95 to 3.53 Å", "Nb7": "5 As (2 at 2.63, 2 at 2.69 and 1 at 2.98 Å) and 10 Nb at 3.07 to 3.56 Å", "Nb8": "5 As (2 at 2.67, 2 at 2.69 and 1 at 3.14 Å) and 10 Nb at 2.95 to 3.56 Å", "As1": "7 Nb at 2.54 to 2.69 Å", "As2 and As4": "9 Nb at 2.57 to 3.14 Å", "As3": "8 Nb at 2.65 to 2.71 Å"}, "lowest_mixture_of_other_formulas": [{"formula": "Nb2As", "space_group": "Pnnm", "share_of_atoms": 0.818, "formation_energy_eV_per_atom": -0.64, "structure_is_by_analogy": true}, {"formula": "NbAs", "space_group": "I4_1md", "share_of_atoms": 0.182, "formation_energy_eV_per_atom": -0.792, "structure_is_from": "the Materials Project"}], "energy_above_that_mixture_meV_per_atom": 8}, "structure": {"cell": {"a": 15.432, "b": 3.534, "c": 14.225, "beta": 104.82}, "sites": [["Nb", "2a", 0, 0, 0], ["Nb", "2d", 0, 0.5, 0.5], ["Nb", "4i", 0.0001, 0, 0.6616], ["Nb", "4i", 0.1789, 0, 0.5453], ["Nb", "4i", 0.1952, 0, 0.309], ["Nb", "4i", 0.2111, 0, 0.799], ["Nb", "4i", 0.334, 0, 0.0292], ["Nb", "4i", 0.4302, 0, 0.8267], ["As", "4i", 0.0637, 0, 0.848], ["As", "4i", 0.1736, 0, 0.1096], ["As", "4i", 0.3712, 0, 0.334], ["As", "4i", 0.3708, 0, 0.5984]], "relaxed_in": "r²SCAN", "before_relaxation": {"source": "a calculated one from the Materials Project", "space_group": "C2/m", "cell": {"a": 15.566, "b": 3.552, "c": 14.301, "beta": 104.83}, "sites": [["Nb", "2a", 0, 0, 0], ["Nb", "2d", 0, 0.5, 0.5], ["Nb", "4i", 0.0029, 0, 0.6627], ["Nb", "4i", 0.1768, 0, 0.5417], ["Nb", "4i", 0.1962, 0, 0.3101], ["Nb", "4i", 0.2109, 0, 0.7998], ["Nb", "4i", 0.3362, 0, 0.0286], ["Nb", "4i", 0.431, 0, 0.8257], ["As", "4i", 0.064, 0, 0.8488], ["As", "4i", 0.173, 0, 0.1109], ["As", "4i", 0.3705, 0, 0.3349], ["As", "4i", 0.3732, 0, 0.6021]]}}, "notes_on_the_results": {"notes": ["Through its 4 to 5 As, each Nb shares a face with 0 to 1 Nb, edges with 8 to 12 Nb, and corners with 12 to 15 Nb (Nb–As–Nb 87 to 145°).", "The relaxed crystal is itself among the listed phases, one from the Materials Project, and the Materials Project or the COD lists a sample in its space group.", "No lower state came from starting with parallel or opposed spins."]}, "run_times": {"relaxation_and_ground_state": ["The learned potential PET-MAD, first guess at the structure, which DFT may not use (22 atoms): 13 s on 4 vCPUs (Intel Xeon).", "r²SCAN single point, 17 runs: from 9 s (22 atoms, 90 k-points, light settings) to 50 s (44 atoms, 48 k-points, spin-polarised, light settings) on 16 vCPUs (AMD EPYC), summing to 6.5 min.", "r²SCAN relaxation (22 atoms, 144 k-points, 6 steps): 32 s on 16 vCPUs (AMD EPYC).", "r²SCAN single point with band energies (22 atoms, 144 k-points, bands at 180 k-points): 42 s on 16 vCPUs (AMD EPYC).", "Together these used 2.1 vCPU-hours."]}}